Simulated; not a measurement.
{"formula": "V4FePt5", "space_group": "P4/mmm", "property": "altermagnetism and spin splitting", "method": {"name": "r²SCAN", "program": "dft", "known_error": "Its classing of a given order agreed with a second analysis for all 137 antiferromagnets in our tests, so it is as sure as the calculated order and structure."}, "notes": ["In the calculated order, spins are parallel out to 19.06 Å, and opposed in all of the Fe–Fe pairs at 19.25 Å and in half at 19.43 Å. The real crystal's pattern can be another.", "The values leave out spin–orbit coupling.", "The remaining notes are on the crystal's structure and ground state.", "r²SCAN puts the magnetic metals Cr, Fe and Co too low in energy beside many of their compounds, so one that has been made can seem unstable, most of all where that element is among its competing phases.", "r²SCAN can give a metal moments that are too large, or that the real one lacks, and can choose the wrong order."], "structure": {"cell": {"a": 2.695, "c": 19.246}, "sites": [["V", "2g", 0, 0, 0.198], ["V", "2g", 0, 0, 0.3993], ["Fe", "1a", 0, 0, 0], ["Pt", "1d", 0.5, 0.5, 0.5], ["Pt", "2h", 0.5, 0.5, 0.1005], ["Pt", "2h", 0.5, 0.5, 0.2988]], "relaxed_in": "r²SCAN", "starting_structure": "a calculated one from the Alexandria database"}, "values": {"is_altermagnet": false, "largest_spin_moment_within_a_sphere_μB": 3.26}, "ground_state": {"method": "r²SCAN", "program": "dft", "energy_above_hull_meV_per_atom": 61, "magnetic_order": "antiferromagnetic"}, "notes_on_the_results": {"notes": ["It isn't an altermagnet, since a translation takes one spin's atoms to the other's, which makes the two spins' bands the same at every k-point. None of the orders that were searched is one."]}}